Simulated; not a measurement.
{"formula": "Ba2CrO4", "space_group": "Pnma", "property": "band gap", "method": {"name": "HSE06, without phonons or spin–orbit coupling", "program": "dft", "known_error": "In our tests on 44 magnetic insulators of 3d metals, HSE06 missed the measured gap, mostly an edge of absorption, by 0.7 eV on average, and was usually too wide."}, "notes": ["Excitations within a partly filled d shell can absorb light far below this gap.", "Coordinates of k are in the reciprocal axes of the conventional cell.", "The remaining notes are on the crystal's structure and ground state.", "r²SCAN+U can choose the wrong magnetic order, or give one to a crystal that really has none."], "caution": "The crystal's structure or ground state is in some doubt; see the notes after the results.", "values": {"band_gap_eV": 3.27, "gap_type": "direct", "valence_top_at": "Γ", "conduction_bottom_at": "Γ", "least_direct_gap_eV": 3.27, "sizes_of_the_largest_moments_within_atomic_spheres_μB": {"Cr": 1.5}}, "structure": {"cell": {"a": 7.637, "b": 5.9, "c": 10.526}, "sites": [["Ba", "4c", 0.0059, 0.25, 0.1961], ["Ba", "4c", 0.3494, 0.25, 0.9262], ["Cr", "4c", 0.2816, 0.25, 0.5783], ["O", "4c", 0.0107, 0.25, 0.9197], ["O", "4c", 0.1888, 0.25, 0.4217], ["O", "8d", 0.1915, 0.0046, 0.648]], "relaxed_in": "r²SCAN+U (U = 1 eV on Cr)", "starting_structure": "a calculated one from the Materials Project"}, "ground_state": {"method": "r²SCAN+U", "program": "dft", "energy_above_hull_meV_per_atom": 0, "band_gap_eV": 1.83, "magnetic_order": "ferrimagnetic", "kind_of_order_is_decided_in_this_method": false}, "notes_on_the_results": {"notes": ["Both edges belong to the majority spin.", "The valence bands are as high at a point near k = (0.25, 0, 0), to within 0.01 eV.", "The remaining notes are on the crystal's structure and ground state.", "The magnetic order is undecided, since the lowest states are too close to rank with confidence.", "The gap depends on the order: in r²SCAN+U and on the same k-points, another state, with opposed spins and no net moment, has a gap that is 0.08 eV wider."]}, "run_times": {"this_property": ["HSE06 single point with band energies (28 atoms, 18 k-points, bands at 7 k-points, spin-polarised): 3.0 min on 16 vCPUs (AMD EPYC)."]}}